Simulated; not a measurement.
{"material": "amorphous Ge₂₈Sn₁₄Se₅₈", "family": "selector and phase-change alloys", "design": {"base": "Se", "second": "Sn", "second_percent": 14, "third": "Ge", "third_percent": 28, "fourth": null, "fourth_percent": 0}, "nominal_atomic_percent": {"Ge": 28.0, "Se": 58.0, "Sn": 14.0}, "method": "One cell of this glass, which learned potentials quenched from the melt and DFT then relaxed. One cell's values scatter about the glass's. The melts were cooled under a load, which was chosen to bring six trial glasses near their measured densities. So fast a quench leaves more disorder than a real glass has, and the composition may really crystallise or unmix. VASP then calculated the cells in r²SCAN+rVV10 at one k-point, without spin. A cell counts as relaxed if no force is over 0.15 eV/Å. A learned potential proposes how the ions follow a strain or a field, and directions in which it slides are pinned. That can leave one cell's modulus a fifth too high. The moduli are Voigt's averages, an upper bound. Neighbours are counted within 0.4 Å of the sum of their covalent radii but not across four-membered rings, and their means are over the atoms. The mean bond length averages each kind of bond's median. The formation energy is from the elements' crystals and molecules, whose runs had their own cutoff and k-meshes, with no correction. The electrons' responses are plain r²SCAN's. The spectrum is of independent electrons on a finer mesh, with the empty bands raised by HSE06's shift. Tauc's line is fitted where α is 100,000 to 400,000 per cm. The index is at 1550 nm, from that spectrum alone. The index leaves out the defects' absorption, below the Tauc gap or under 0.25 eV in r²SCAN. A nearly gapless cell's index can be a fifth from the others'.", "check_against_measurements": {"summary": "Against measurements on chalcogenide films and glasses, this method's mean error, and its root-mean-square error in a change, were: density 3% low and 4% (32 cases, and 1 with no value); Young's modulus 14% low and 20% (32 cases); index 7% high and 11% (18 cases); dielectric constant κ 4% high and 24% (8 cases, and 2 with no value); Tauc gap 22% low and 29% (27 cases). Over amorphous materials of all sorts, they were 1% high and 2% for 50 bond lengths, and 1% high and 13% for 53 coordination numbers. Between like materials the Tauc gap did no better than predicting no change. There were too few cases to judge dielectric constant κ. No formation energy or thermal conductivity was compared.", "properties": {"density": {"bar": "met", "least_change_taken_as_resolved": "10%"}, "Young's modulus": {"bar": "missed, with an error in a change of 20%, against a bar of 13% and 44% for predicting no change", "least_change_taken_as_resolved": "22%"}, "refractive index": {"bar": "missed, with an error in a change of 11%, against a bar of 3.5% and 22% for predicting no change", "least_change_taken_as_resolved": "13%"}, "mean bond length": {"bar": "missed, with an error in a change of 2.7% among films, against a bar of 2% and 22% for predicting no change", "least_change_taken_as_resolved": "4%"}, "mean coordination number": {"bar": "missed, with an error in a change of 13% (15% among films), against a bar of 10% and 69% for predicting no change", "least_change_taken_as_resolved": "17%"}}, "failed": {"Tauc gap, between like materials": "an error in a change of 29%, against a bar of 9% and 24% for predicting no change"}}, "atoms_in_the_cell": {"Ge": 28, "Se": 58, "Sn": 14}, "density_g_per_cm3": 4.91, "youngs_modulus_gpa": 26.136, "mean_coordination": 2.86, "mean_bond_length_angstrom": 2.54, "formation_energy_ev_per_atom": -0.247, "static_dielectric_constant": 20.658, "refractive_index": 3.109, "tauc_gap_ev": 1.17, "bulk_modulus_gpa": 18.893, "shear_modulus_gpa": 10.294, "electronic_dielectric_constant": 9.27, "hse06_gap_between_levels_at_gamma_ev": 0.896, "failures": [], "structure_from_the_learned_potential": {"cubic_cell_side_angstrom": 14.047, "positions_angstrom": {"Ge": [[13.46, 0.571, 3.12], [11.476, 13.252, 6.152], [8.954, 4.113, 7.434], [12.405, 8.7, 13.67], [8.23, 6.76, 10.234], [4.46, 11.701, 7.764], [3.063, 8.925, 9.482], [8.676, 9.642, 12.612], [6.306, 4.756, 4.109], [13.351, 2.371, 6.321], [7.578, 11.989, 0.993], [7.578, 2.459, 10.421], [12.82, 5.773, 5.578], [12.992, 6.209, 1.851], [8.335, 12.715, 4.782], [1.716, 6.716, 4.275], [1.99, 0.789, 0.564], [3.441, 3.345, 4.415], [0.052, 2.376, 0.15], [0.024, 1.561, 11.788], [5.147, 11.79, 3.763], [9.176, 6.779, 4.606], [11.088, 3.585, 10.662], [5.401, 6.868, 11.14], [11.77, 9.08, 11.179], [2.104, 6.207, 11.162], [6.881, 9.834, 9.454], [0.833, 12.005, 9.477]], "Se": [[9.853, 9.042, 4.213], [5.525, 5.63, 13.328], [1.991, 6.429, 6.636], [5.983, 0.682, 10.241], [1.643, 2.443, 6.543], [7.563, 2.907, 12.75], [6.118, 13.661, 4.825], [11.052, 7.503, 1.187], [9.027, 13.166, 2.48], [6.795, 11.962, 8.442], [0.664, 10.43, 7.389], [1.524, 4.586, 3.297], [0.482, 7.559, 0.09], [1.825, 4.564, 12.836], [4.65, 5.183, 5.711], [10.301, 5.466, 9.391], [6.093, 9.764, 4.485], [4.282, 1.447, 0.182], [0.137, 10.341, 11.289], [8.356, 9.753, 0.904], [14.018, 6.687, 10.248], [12.652, 0.426, 0.907], [6.442, 9.932, 11.789], [12.245, 4.136, 7.325], [10.922, 5.333, 4.006], [12.737, 12.566, 4.186], [9.532, 2.776, 1.744], [9.44, 7.416, 12.292], [2.858, 11.658, 4.231], [9.541, 0.482, 5.769], [8.948, 8.842, 9.032], [12.541, 10.764, 0.922], [12.833, 0.424, 7.648], [12.024, 7.604, 7.167], [5.273, 8.382, 8.472], [3.918, 14.022, 7.379], [13.823, 7.976, 3.637], [2.063, 0.612, 10.903], [10.9, 11.346, 7.405], [8.084, 6.341, 6.638], [3.273, 8.209, 11.88], [7.565, 2.919, 4.806], [12.541, 13.742, 11.518], [2.029, 12.5, 14.009], [3.752, 5.452, 9.684], [12.389, 2.386, 4.151], [1.782, 0.821, 3.077], [3.35, 11.333, 9.96], [7.425, 6.536, 2.992], [5.056, 3.899, 2.262], [6.805, 3.997, 8.84], [11.247, 4.001, 12.968], [13.344, 3.033, 10.048], [10.331, 11.059, 11.76], [7.733, 13.274, 13.109], [9.796, 1.68, 9.935], [5.233, 11.913, 1.402], [3.429, 7.934, 3.223]], "Sn": [[3.328, 5.835, 1.163], [1.595, 13.735, 6.092], [0.466, 7.962, 8.047], [7.194, 1.59, 2.429], [4.281, 3.497, 12.196], [8.847, 4.982, 0.19], [8.362, 10.316, 6.186], [12.249, 9.781, 5.559], [5.028, 13.406, 12.519], [13.692, 12.152, 13.145], [1.3, 9.558, 1.865], [9.915, 1.484, 13.447], [3.674, 2.058, 9.249], [3.695, 9.603, 5.886]]}}, "structure_relaxed_by_dft": {"cubic_cell_side_angstrom": 14.093, "positions_angstrom": {"Ge": [[13.522, 0.562, 3.105], [11.561, 13.356, 6.105], [8.979, 3.999, 7.476], [12.443, 8.634, 13.651], [8.182, 6.753, 9.849], [4.333, 11.724, 7.658], [3.071, 8.967, 9.576], [8.72, 9.653, 12.523], [6.283, 4.759, 4.126], [13.415, 2.462, 6.26], [7.578, 11.921, 1.025], [7.635, 2.357, 10.486], [12.915, 5.874, 5.656], [12.955, 6.228, 1.983], [8.348, 12.881, 4.789], [1.753, 6.749, 4.297], [1.996, 0.8, 0.545], [3.41, 3.28, 4.471], [0.022, 2.381, 0.115], [14.087, 1.536, 11.812], [5.173, 11.742, 3.923], [9.11, 6.799, 4.751], [11.153, 3.532, 10.631], [5.417, 6.827, 11.163], [11.922, 9.18, 11.147], [2.115, 6.16, 11.248], [6.847, 9.971, 9.372], [0.882, 12.154, 9.638]], "Se": [[9.775, 9.111, 4.56], [5.541, 5.64, 13.355], [1.986, 6.499, 6.688], [6.025, 0.553, 10.304], [1.662, 2.524, 6.521], [7.608, 2.942, 12.769], [6.108, 13.696, 4.904], [11.015, 7.456, 1.126], [9.115, 12.996, 2.522], [6.796, 12.051, 8.218], [0.64, 10.591, 7.474], [1.519, 4.603, 3.314], [0.42, 7.441, 0.094], [1.903, 4.48, 12.93], [4.605, 5.174, 5.707], [10.337, 5.397, 9.349], [6.178, 9.753, 4.82], [4.316, 1.43, 0.173], [0.215, 10.411, 11.416], [8.296, 9.66, 0.764], [14.086, 6.668, 10.345], [12.69, 0.412, 0.88], [6.504, 10.108, 11.7], [12.234, 4.164, 7.307], [10.95, 5.508, 4.1], [12.764, 12.599, 4.137], [9.553, 2.947, 1.727], [9.414, 7.453, 11.96], [2.863, 11.625, 4.287], [9.612, 0.562, 5.74], [8.914, 9.123, 8.653], [12.615, 10.665, 0.943], [12.918, 0.5, 7.601], [12.151, 7.673, 7.312], [5.244, 8.444, 8.481], [3.76, 14.054, 7.446], [13.912, 8.083, 3.698], [2.107, 0.621, 11.033], [10.854, 11.519, 7.441], [8.009, 6.229, 6.756], [3.327, 8.19, 11.951], [7.568, 2.943, 4.841], [12.611, 13.727, 11.514], [2.018, 12.529, 0.049], [3.747, 5.462, 9.717], [12.44, 2.415, 4.093], [1.797, 0.848, 3.063], [3.429, 11.37, 9.983], [7.437, 6.56, 3.062], [5.154, 3.861, 2.221], [6.828, 3.928, 8.938], [11.307, 4.027, 12.932], [13.409, 2.97, 10.012], [10.406, 11.111, 11.804], [7.714, 13.348, 13.278], [9.853, 1.6, 9.951], [5.253, 11.788, 1.559], [3.477, 7.971, 3.24]], "Sn": [[3.378, 5.812, 1.182], [1.527, 13.798, 6.015], [0.583, 8.075, 8.207], [7.218, 1.729, 2.402], [4.38, 3.441, 12.245], [8.956, 5.139, 0.11], [8.41, 10.621, 6.29], [12.354, 9.842, 5.708], [5.037, 13.397, 12.6], [13.712, 12.215, 13.284], [1.29, 9.505, 1.769], [9.932, 1.556, 13.524], [3.765, 2.053, 9.379], [3.592, 9.474, 5.919]]}}, "run_times": ["melt and quench on a learned NEP in LAMMPS, and an anneal on PET-MAD-S 1.6, 6 runs (100 atoms): 1,103 to 1,132 s each on 4 vCPUs (AMD EPYC).", "r²SCAN+rVV10 relaxation in VASP, 6 runs (100 atoms): 731 to 1,751 s each on 16 vCPUs (AMD EPYC, Intel Xeon).", "r²SCAN response to a field in VASP, 4 runs (100 atoms): 1,028 to 2,477 s each on 16 vCPUs (AMD EPYC, Intel Xeon).", "r²SCAN+rVV10 force constants in VASP, 4 runs (100 atoms): 454 to 508 s each on 16 vCPUs (AMD EPYC, Intel Xeon).", "r²SCAN+rVV10 elastic constants in VASP, 6 runs (100 atoms): 816 to 1,451 s each on 16 vCPUs (AMD EPYC, Intel Xeon).", "HSE06 levels in VASP, 4 runs (100 atoms): 205 to 284 s each on 16 vCPUs (AMD EPYC, Intel Xeon).", "r²SCAN optical spectrum in VASP, 4 runs (100 atoms): 375 to 715 s each on 16 vCPUs (AMD EPYC, Intel Xeon)."]}